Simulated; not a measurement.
{"formula": "K3LaTe2O9", "space_group": "P6_3/mmc", "property": "shifts of the vibrations at Γ with pressure", "method": {"name": "harmonic modes at Γ, from force constants by perturbation theory in r²SCAN, in cells with 2% less and more volume, with the shape and atoms relaxed", "program": "The DFT code, with our own scripts for the modes and their slopes", "known_error": "In our tests on 14 insulators without moments, half of 62 measured slopes, all under 10 cm⁻¹ per GPa, were met within 0.4, and nine in ten within 1.1."}, "notes": ["A Grüneisen parameter is −d ln ν/d ln V, and a slope is that times the frequency over the bulk modulus, both at zero pressure and 0 K.", "A line whose frequency is imaginary or zero is given no shift.", "Under 50 cm⁻¹ neither a Grüneisen parameter nor a slope counts as a value, since a small error in the forces can change them much.", "In our tests, two codes' Grüneisen parameters differed by up to 0.15 for lines above 170 cm⁻¹, and mostly by up to 0.4 for those from 90 to 150, and none under 90 was compared. For a line near 90 cm⁻¹ that pressure softens fast, they were −5.9 and −4.4.", "Polar modes are taken at their transverse frequencies.", "A negative frequency is an imaginary one.", "The values leave out spin–orbit coupling.", "The remaining notes are on the crystal's structure and ground state.", "The gap in r²SCAN is typically 20 to 30% too narrow, by our tests."], "caution": "Some of these results are doubtful; see the notes after them.", "structure": {"cell": {"a": 6.075, "c": 15.1}, "sites": [["K", "2b", 0, 0, 0.25], ["K", "4f", "1/3", "2/3", 0.1172], ["La", "2a", 0, 0, 0], ["Te", "4f", "1/3", "2/3", 0.6561], ["O", "6h", 0.5288, 0.0576, 0.25], ["O", "12k", 0.1794, 0.3588, 0.5946]], "relaxed_in": "r²SCAN", "starting_structure": "a measured one from the Crystallography Open Database"}, "values": {"highest_mode_slope_cm-1_per_GPa": null, "highest_mode_gruneisen_parameter": null, "least_gruneisen_parameter_of_modes_from_50_cm-1": null, "modes": [{"frequency_cm-1": -35, "symmetry": "A2g", "allowed_in": "neither Raman nor infrared", "gruneisen_parameter": null, "slope_cm-1_per_GPa": null, "kinetic_energy_and_motion": "O 100%; turns Te₂O₉ groups"}, {"frequency_cm-1": 41, "symmetry": "E2u", "allowed_in": "neither Raman nor infrared", "gruneisen_parameter": null, "slope_cm-1_per_GPa": null, "kinetic_energy_and_motion": "O 36%, Te 33%, La 25%; turns Te₂O₉ groups"}, {"frequency_cm-1": 48, "symmetry": "E1g", "allowed_in": "Raman", "gruneisen_parameter": null, "slope_cm-1_per_GPa": null, "kinetic_energy_and_motion": "O 72%, Te 25%; turns Te₂O₉ groups"}, {"frequency_cm-1": 56, "symmetry": "B1u", "allowed_in": "neither Raman nor infrared", "gruneisen_parameter": null, "slope_cm-1_per_GPa": null, "kinetic_energy_and_motion": "O 100%; turns Te₂O₉ groups"}, {"frequency_cm-1": 59, "symmetry": "B1g", "allowed_in": "neither Raman nor infrared", "gruneisen_parameter": null, "slope_cm-1_per_GPa": null, "kinetic_energy_and_motion": "K 94%"}, {"frequency_cm-1": 69, "symmetry": "A2u", "allowed_in": "infrared", "gruneisen_parameter": null, "slope_cm-1_per_GPa": null, "kinetic_energy_and_motion": "K 88%"}, {"frequency_cm-1": 70, "symmetry": "E2g", "allowed_in": "Raman", "gruneisen_parameter": null, "slope_cm-1_per_GPa": null, "kinetic_energy_and_motion": "K 39%, Te 35%, O 26%; shifts Te₂O₉ groups"}, {"frequency_cm-1": 89, "symmetry": "A1g", "allowed_in": "Raman", "gruneisen_parameter": null, "slope_cm-1_per_GPa": null, "kinetic_energy_and_motion": "K 99%"}, {"frequency_cm-1": 97, "symmetry": "B2u", "allowed_in": "neither Raman nor infrared", "gruneisen_parameter": null, "slope_cm-1_per_GPa": null, "kinetic_energy_and_motion": "K 96%"}, {"frequency_cm-1": 108, "symmetry": "E1u", "allowed_in": "infrared", "gruneisen_parameter": null, "slope_cm-1_per_GPa": null, "kinetic_energy_and_motion": "K 87%"}, {"frequency_cm-1": 108, "symmetry": "E2u", "allowed_in": "neither Raman nor infrared", "gruneisen_parameter": null, "slope_cm-1_per_GPa": null, "kinetic_energy_and_motion": "K 79%, O 18%"}, {"frequency_cm-1": 113, "symmetry": "E1g", "allowed_in": "Raman", "gruneisen_parameter": null, "slope_cm-1_per_GPa": null, "kinetic_energy_and_motion": "K 95%"}, {"frequency_cm-1": 115, "symmetry": "E2g", "allowed_in": "Raman", "gruneisen_parameter": null, "slope_cm-1_per_GPa": null, "kinetic_energy_and_motion": "K 67%, O 22%"}, {"frequency_cm-1": 115, "symmetry": "B2g", "allowed_in": "neither Raman nor infrared", "gruneisen_parameter": null, "slope_cm-1_per_GPa": null, "kinetic_energy_and_motion": "O 100%; bends Te₂O₉ groups"}, {"frequency_cm-1": 120, "symmetry": "E1u", "allowed_in": "infrared", "gruneisen_parameter": null, "slope_cm-1_per_GPa": null, "kinetic_energy_and_motion": "K 84%"}, {"frequency_cm-1": 122, "symmetry": "A2u", "allowed_in": "infrared", "gruneisen_parameter": null, "slope_cm-1_per_GPa": null, "kinetic_energy_and_motion": "K 80%"}, {"frequency_cm-1": 123, "symmetry": "E2g", "allowed_in": "Raman", "gruneisen_parameter": null, "slope_cm-1_per_GPa": null, "kinetic_energy_and_motion": "K 91%"}, {"frequency_cm-1": 124, "symmetry": "B1g", "allowed_in": "neither Raman nor infrared", "gruneisen_parameter": null, "slope_cm-1_per_GPa": null, "kinetic_energy_and_motion": "Te 45%, K 37%, O 18%; shifts Te₂O₉ groups"}, {"frequency_cm-1": 133, "symmetry": "B1g", "allowed_in": "neither Raman nor infrared", "gruneisen_parameter": null, "slope_cm-1_per_GPa": null, "kinetic_energy_and_motion": "K 67%, Te 27%"}, {"frequency_cm-1": 137, "symmetry": "A1u", "allowed_in": "neither Raman nor infrared", "gruneisen_parameter": null, "slope_cm-1_per_GPa": null, "kinetic_energy_and_motion": "O 100%; bends Te₂O₉ groups"}, {"frequency_cm-1": 154, "symmetry": "E2u", "allowed_in": "neither Raman nor infrared", "gruneisen_parameter": null, "slope_cm-1_per_GPa": null, "kinetic_energy_and_motion": "La 60%, O 26%"}, {"frequency_cm-1": 158, "symmetry": "B2u", "allowed_in": "neither Raman nor infrared", "gruneisen_parameter": null, "slope_cm-1_per_GPa": null, "kinetic_energy_and_motion": "La 79%"}, {"frequency_cm-1": 163, "symmetry": "E1u", "allowed_in": "infrared", "gruneisen_parameter": null, "slope_cm-1_per_GPa": null, "kinetic_energy_and_motion": "La 56%, O 29%"}, {"frequency_cm-1": 175, "symmetry": "E2g", "allowed_in": "Raman", "gruneisen_parameter": null, "slope_cm-1_per_GPa": null, "kinetic_energy_and_motion": "O 86%; bends Te₂O₉ groups"}, {"frequency_cm-1": 184, "symmetry": "A2u", "allowed_in": "infrared", "gruneisen_parameter": null, "slope_cm-1_per_GPa": null, "kinetic_energy_and_motion": "La 67%"}, {"frequency_cm-1": 188, "symmetry": "E1u", "allowed_in": "infrared", "gruneisen_parameter": null, "slope_cm-1_per_GPa": null, "kinetic_energy_and_motion": "O 79%; bends Te₂O₉ groups"}, {"frequency_cm-1": 221, "symmetry": "A2g", "allowed_in": "neither Raman nor infrared", "gruneisen_parameter": null, "slope_cm-1_per_GPa": null, "kinetic_energy_and_motion": "O 100%; bends Te₂O₉ groups"}, {"frequency_cm-1": 222, "symmetry": "E1g", "allowed_in": "Raman", "gruneisen_parameter": null, "slope_cm-1_per_GPa": null, "kinetic_energy_and_motion": "Te 63%, O 36%; bends Te₂O₉ groups"}, {"frequency_cm-1": 224, "symmetry": "B1u", "allowed_in": "neither Raman nor infrared", "gruneisen_parameter": null, "slope_cm-1_per_GPa": null, "kinetic_energy_and_motion": "O 100%; bends Te₂O₉ groups"}, {"frequency_cm-1": 234, "symmetry": "E2u", "allowed_in": "neither Raman nor infrared", "gruneisen_parameter": null, "slope_cm-1_per_GPa": null, "kinetic_energy_and_motion": "Te 54%, O 34%; bends Te₂O₉ groups"}, {"frequency_cm-1": 283, "symmetry": "A1g", "allowed_in": "Raman", "gruneisen_parameter": null, "slope_cm-1_per_GPa": null, "kinetic_energy_and_motion": "Te 57%, O 43%; bends Te₂O₉ groups"}, {"frequency_cm-1": 286, "symmetry": "E2u", "allowed_in": "neither Raman nor infrared", "gruneisen_parameter": null, "slope_cm-1_per_GPa": null, "kinetic_energy_and_motion": "O 98%; bends Te₂O₉ groups"}, {"frequency_cm-1": 301, "symmetry": "B2u", "allowed_in": "neither Raman nor infrared", "gruneisen_parameter": null, "slope_cm-1_per_GPa": null, "kinetic_energy_and_motion": "Te 52%, O 31%, La 16%; bends Te₂O₉ groups"}, {"frequency_cm-1": 302, "symmetry": "E1u", "allowed_in": "infrared", "gruneisen_parameter": null, "slope_cm-1_per_GPa": null, "kinetic_energy_and_motion": "O 92%; bends Te₂O₉ groups"}, {"frequency_cm-1": 308, "symmetry": "E1g", "allowed_in": "Raman", "gruneisen_parameter": null, "slope_cm-1_per_GPa": null, "kinetic_energy_and_motion": "O 98%; bends Te₂O₉ groups"}, {"frequency_cm-1": 316, "symmetry": "A2u", "allowed_in": "infrared", "gruneisen_parameter": null, "slope_cm-1_per_GPa": null, "kinetic_energy_and_motion": "O 67%, Te 30%; bends Te₂O₉ groups"}, {"frequency_cm-1": 322, "symmetry": "E2g", "allowed_in": "Raman", "gruneisen_parameter": null, "slope_cm-1_per_GPa": null, "kinetic_energy_and_motion": "O 94%; bends Te₂O₉ groups"}, {"frequency_cm-1": 381, "symmetry": "B1g", "allowed_in": "neither Raman nor infrared", "gruneisen_parameter": null, "slope_cm-1_per_GPa": null, "kinetic_energy_and_motion": "O 91%; bends Te₂O₉ groups"}, {"frequency_cm-1": 403, "symmetry": "B2u", "allowed_in": "neither Raman nor infrared", "gruneisen_parameter": null, "slope_cm-1_per_GPa": null, "kinetic_energy_and_motion": "O 67%, Te 33%; bends Te₂O₉ groups"}, {"frequency_cm-1": 407, "symmetry": "A1g", "allowed_in": "Raman", "gruneisen_parameter": null, "slope_cm-1_per_GPa": null, "kinetic_energy_and_motion": "O 63%, Te 36%; bends Te₂O₉ groups"}, {"frequency_cm-1": 425, "symmetry": "E2g", "allowed_in": "Raman", "gruneisen_parameter": null, "slope_cm-1_per_GPa": null, "kinetic_energy_and_motion": "O 81%, Te 19%; bends Te₂O₉ groups"}, {"frequency_cm-1": 426, "symmetry": "E1u", "allowed_in": "infrared", "gruneisen_parameter": null, "slope_cm-1_per_GPa": null, "kinetic_energy_and_motion": "O 80%, Te 19%; bends Te₂O₉ groups"}, {"frequency_cm-1": 448, "symmetry": "E2u", "allowed_in": "neither Raman nor infrared", "gruneisen_parameter": null, "slope_cm-1_per_GPa": null, "kinetic_energy_and_motion": "O 98%; stretches Te–O antisymmetrically"}, {"frequency_cm-1": 450, "symmetry": "E1g", "allowed_in": "Raman", "gruneisen_parameter": null, "slope_cm-1_per_GPa": null, "kinetic_energy_and_motion": "O 98%; stretches Te–O antisymmetrically"}, {"frequency_cm-1": 528, "symmetry": "A2u", "allowed_in": "infrared", "gruneisen_parameter": null, "slope_cm-1_per_GPa": null, "kinetic_energy_and_motion": "O 88%; stretches Te–O"}, {"frequency_cm-1": 556, "symmetry": "E1u", "allowed_in": "infrared", "gruneisen_parameter": null, "slope_cm-1_per_GPa": null, "kinetic_energy_and_motion": "O 93%; stretches Te–O"}, {"frequency_cm-1": 557, "symmetry": "E2g", "allowed_in": "Raman", "gruneisen_parameter": null, "slope_cm-1_per_GPa": null, "kinetic_energy_and_motion": "O 93%; stretches Te–O"}, {"frequency_cm-1": 605, "symmetry": "B1g", "allowed_in": "neither Raman nor infrared", "gruneisen_parameter": null, "slope_cm-1_per_GPa": null, "kinetic_energy_and_motion": "O 87%; stretches Te–O"}, {"frequency_cm-1": 662, "symmetry": "A1g", "allowed_in": "Raman", "gruneisen_parameter": null, "slope_cm-1_per_GPa": null, "kinetic_energy_and_motion": "O 99%; stretches Te–O symmetrically"}, {"frequency_cm-1": 662, "symmetry": "B2u", "allowed_in": "neither Raman nor infrared", "gruneisen_parameter": null, "slope_cm-1_per_GPa": null, "kinetic_energy_and_motion": "O 99%; stretches Te–O symmetrically"}, {"frequency_cm-1": 691, "symmetry": "E1u", "allowed_in": "infrared", "gruneisen_parameter": null, "slope_cm-1_per_GPa": null, "kinetic_energy_and_motion": "O 92%; stretches Te–O antisymmetrically"}, {"frequency_cm-1": 693, "symmetry": "E2u", "allowed_in": "neither Raman nor infrared", "gruneisen_parameter": null, "slope_cm-1_per_GPa": null, "kinetic_energy_and_motion": "O 91%; stretches Te–O antisymmetrically"}, {"frequency_cm-1": 697, "symmetry": "E2g", "allowed_in": "Raman", "gruneisen_parameter": null, "slope_cm-1_per_GPa": null, "kinetic_energy_and_motion": "O 92%; stretches Te–O antisymmetrically"}, {"frequency_cm-1": 698, "symmetry": "E1g", "allowed_in": "Raman", "gruneisen_parameter": null, "slope_cm-1_per_GPa": null, "kinetic_energy_and_motion": "O 92%; stretches Te–O antisymmetrically"}, {"frequency_cm-1": 752, "symmetry": "A2u", "allowed_in": "infrared", "gruneisen_parameter": null, "slope_cm-1_per_GPa": null, "kinetic_energy_and_motion": "O 98%; stretches Te–O symmetrically"}, {"frequency_cm-1": 812, "symmetry": "B2u", "allowed_in": "neither Raman nor infrared", "gruneisen_parameter": null, "slope_cm-1_per_GPa": null, "kinetic_energy_and_motion": "O 92%; stretches Te–O symmetrically"}, {"frequency_cm-1": 821, "symmetry": "B1g", "allowed_in": "neither Raman nor infrared", "gruneisen_parameter": null, "slope_cm-1_per_GPa": null, "kinetic_energy_and_motion": "O 95%; stretches Te–O symmetrically"}, {"frequency_cm-1": 825, "symmetry": "A1g", "allowed_in": "Raman", "gruneisen_parameter": null, "slope_cm-1_per_GPa": null, "kinetic_energy_and_motion": "O 94%; stretches Te–O symmetrically"}], "bulk_modulus_GPa": 90, "percent_change_of_axes_for_1_percent_of_volume": {"a": 0.42, "c": 0.17}}, "ground_state": {"method": "r²SCAN", "program": "dft", "energy_above_hull_meV_per_atom": 0, "magnetic_order": "none"}, "notes_on_the_results": {"notes": ["An imaginary frequency means that in r²SCAN the crystal would distort along that vibration. Moving the atoms along the vibration at 35i cm⁻¹ would lower the space group to P6_3/m.", "No shift counts as a value, since the structure is unstable as calculated.", "Its harmonic spectrum, by frozen waves, has a mode of 35i cm⁻¹ at Γ, so the crystal may distort at 0 K, and all of this is for the undistorted structure."]}, "run_times": {"this_property": ["r²SCAN relaxation in a fixed cell, 5 runs (30 atoms, 108 k-points): from 13 s (1 step) to 24 s (5 steps) on 16 vCPUs (AMD EPYC), summing to 97 s.", "r²SCAN DFPT Γ-point phonons with their ground state, 3 runs (30 atoms, 32 k-points): 49 s to 4.3 min each on 16 vCPUs, summing to 6.5 min.", "Together these used 2.2 vCPU-hours."]}}